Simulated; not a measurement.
{"material": "amorphous Ta₈₄Al₁₀Nb₆ oxide", "family": "optical oxide films and glasses", "design": {"base": "Ta", "second": "Al", "second_percent": 10, "third": "Nb", "third_percent": 6, "fourth": null, "fourth_percent": 0}, "nominal_atomic_percent": {"Al": 2.94, "Nb": 1.76, "O": 70.59, "Ta": 24.71}, "method": "One cell of this glass, which learned potentials quenched from the melt and DFT then relaxed. One cell's values scatter about the glass's. Springs kept the hot anions from pairing. So fast a quench leaves more disorder than a real glass has, and the composition may really crystallise or unmix. VASP then calculated the cells in r²SCAN+rVV10 at one k-point, without spin. A cell counts as relaxed if no force is over 0.15 eV/Å. A learned potential proposes how the ions follow a strain or a field, and directions in which it slides are pinned. That can leave one cell's modulus a fifth too high. The moduli are Voigt's averages, an upper bound. Neighbours are counted within 1.32 times the cation's usual distance to its three nearest anions, and their means are over the cations. The mean bond length averages each kind of bond's median. The formation energy is from the elements' crystals and molecules, whose runs had their own cutoff and k-meshes, with no correction. The electrons' responses are plain r²SCAN's. The spectrum is of independent electrons on a finer mesh, with the empty bands raised by HSE06's shift. Tauc's line is fitted where α is 30,000 to 200,000 per cm, and no gap is given where it ends well below the cells' lowest transitions. The index is at 633 nm, from ε∞ in a finite field, with that spectrum's dispersion.", "check_against_measurements": {"summary": "Against measurements on dense films and bulk glasses of oxides and oxynitrides, this method's mean error, and its root-mean-square error in a change, were: density 1% low and 5% (45 cases); Young's modulus 18% low and 21% (29 cases); index 1% high and 3% (34 cases); dielectric constant κ 3% low and 37% (76 cases); Tauc gap 13% low and 23% (31 cases, and 1 with no value). Over amorphous materials of all sorts, they were 1% high and 2% for 50 bond lengths, and 1% high and 13% for 53 coordination numbers. No formation energy or thermal conductivity was compared.", "properties": {"density": {"bar": "met", "least_change_taken_as_resolved": "12%"}, "Young's modulus": {"bar": "missed, with an error in a change of 21% (23% among films), against a bar of 11% and 64% for predicting no change", "least_change_taken_as_resolved": "26%"}, "refractive index": {"bar": "missed, with an error in a change of 4.1% among films, against a bar of 3.5% and 19% for predicting no change", "least_change_taken_as_resolved": "7%"}, "dielectric constant κ": {"bar": "missed, with an error in a change of 37% (45% among films), against a bar of 15% and 90% for predicting no change", "least_change_taken_as_resolved": "57%"}, "Tauc gap": {"bar": "missed, with an error in a change of 23%, against a bar of 9% and 39% for predicting no change", "least_change_taken_as_resolved": "26%"}, "mean bond length": {"bar": "missed, with an error in a change of 2.7% among films, against a bar of 2% and 22% for predicting no change", "least_change_taken_as_resolved": "4%"}, "mean coordination number": {"bar": "missed, with an error in a change of 13% (15% among films), against a bar of 10% and 69% for predicting no change", "least_change_taken_as_resolved": "17%"}}}, "atoms_in_the_cell": {"Al": 3, "Nb": 1, "O": 72, "Ta": 26}, "density_g_per_cm3": 7.226, "youngs_modulus_gpa": 96.755, "mean_coordination": 5.5, "mean_bond_length_angstrom": 1.936, "formation_energy_ev_per_atom": -3.028, "static_dielectric_constant": 16.493, "refractive_index": 2.077, "tauc_gap_ev": 4.642, "bulk_modulus_gpa": 69.283, "shear_modulus_gpa": 38.175, "electronic_dielectric_constant": 4.138, "hse06_gap_between_levels_at_gamma_ev": 4.654, "failures": [], "structure_from_the_learned_potential": {"cubic_cell_side_angstrom": 11.194, "positions_angstrom": {"Al": [[5.196, 2.657, 5.68], [5.643, 0.169, 6.523], [6.443, 2.113, 8.847]], "Nb": [[3.959, 8.257, 11.124]], "O": [[9.102, 8.538, 0.143], [9.754, 10.534, 7.43], [2.52, 4.501, 4.251], [4.628, 6.301, 3.867], [6.278, 4.119, 5.917], [9.795, 5.261, 4.968], [9.095, 11.043, 10.234], [5.238, 5.135, 1.585], [1.461, 1.093, 5.84], [7.067, 3.791, 8.578], [9.681, 7.383, 8.125], [10.367, 4.623, 8.15], [9.195, 1.225, 1.665], [6.614, 8.398, 4.433], [1.594, 9.238, 3.288], [10.984, 10.369, 1.226], [0.375, 7.364, 1.315], [11.134, 3.171, 4.426], [7.87, 8.913, 9.137], [4.952, 3.08, 3.803], [1.844, 3.523, 8.866], [8.819, 3.15, 6.398], [0.411, 4.956, 2.585], [5.426, 0.941, 4.935], [3.679, 8.721, 4.634], [7.288, 6.278, 9.175], [3.524, 2.958, 6.155], [4.482, 5.025, 8.005], [9.161, 8.044, 5.143], [4.205, 6.703, 10.161], [7.11, 1.843, 10.743], [9.317, 6.663, 2.567], [2.813, 7.437, 6.617], [2.299, 9.206, 0.196], [11.037, 1.797, 7.597], [2.883, 3.903, 1.835], [9.636, 2.849, 10.04], [7.068, 10.447, 6.841], [7.198, 10.737, 0.938], [10.067, 3.908, 1.099], [2.729, 1.356, 8.146], [7.52, 3.746, 1.345], [7.295, 5.314, 3.598], [8.178, 1.454, 8.302], [1.811, 6.32, 8.742], [10.439, 6.299, 10.31], [5.277, 9.517, 10.997], [1.304, 10.429, 7.922], [0.951, 4.83, 11.182], [8.382, 6.021, 0.344], [5.705, 1.8, 7.218], [8.524, 2.846, 3.83], [8.801, 9.602, 2.712], [2.924, 0.774, 3.284], [4.854, 2.647, 9.782], [4.172, 10.53, 6.993], [5.511, 7.192, 7.514], [4.053, 7.793, 1.725], [3.445, 8.742, 9.013], [3.61, 0.259, 10.118], [1.879, 2.272, 0.048], [7.958, 5.814, 6.523], [1.567, 6.751, 3.908], [1.093, 4.277, 6.362], [5.06, 10.115, 2.883], [0.354, 6.692, 5.954], [0.429, 1.947, 2.269], [6.756, 7.508, 2.126], [6.239, 0.173, 9.215], [10.278, 0.492, 4.795], [0.593, 9.406, 5.656], [4.932, 1.239, 1.241]], "Ta": [[1.887, 2.635, 6.837], [8.695, 7.303, 9.813], [6.382, 5.319, 7.725], [10.188, 1.882, 3.56], [10.319, 5.854, 1.108], [4.637, 0.745, 3.118], [7.017, 5.552, 1.752], [0.096, 11.034, 6.413], [1.133, 3.447, 1.386], [1.043, 9.056, 1.581], [8.073, 4.249, 5.049], [9.696, 6.763, 6.353], [9.56, 2.786, 8.094], [3.801, 6.853, 8.146], [0.643, 5.09, 9.3], [3.072, 10.507, 8.442], [5.005, 8.199, 3.434], [8.102, 10.629, 8.368], [8.634, 2.56, 0.436], [9.096, 10.323, 0.726], [0.724, 5.074, 4.622], [5.824, 0.213, 11.108], [1.91, 8.131, 5.066], [8.221, 8.062, 3.416], [3.11, 2.16, 9.825], [4.075, 4.607, 3.169]]}}, "structure_relaxed_by_dft": {"cubic_cell_side_angstrom": 11.149, "positions_angstrom": {"Al": [[5.179, 2.636, 5.644], [5.617, 0.153, 6.484], [6.439, 2.097, 8.804]], "Nb": [[3.983, 8.222, 11.074]], "O": [[9.034, 8.492, 0.165], [9.711, 10.471, 7.44], [2.506, 4.416, 4.237], [4.596, 6.288, 3.869], [6.243, 4.104, 5.877], [9.767, 5.224, 4.956], [9.022, 10.98, 10.196], [5.181, 5.147, 1.549], [1.478, 1.059, 5.818], [7.133, 3.749, 8.506], [9.641, 7.393, 8.118], [10.279, 4.668, 8.044], [9.158, 1.204, 1.658], [6.582, 8.416, 4.43], [1.571, 9.197, 3.282], [10.947, 10.313, 1.186], [0.418, 7.328, 1.275], [11.108, 3.134, 4.443], [7.77, 8.851, 9.12], [4.945, 3.051, 3.762], [1.827, 3.509, 8.84], [8.766, 3.083, 6.328], [0.398, 4.935, 2.579], [5.404, 0.923, 4.903], [3.668, 8.726, 4.644], [7.24, 6.211, 9.153], [3.516, 2.941, 6.131], [4.467, 4.977, 7.988], [9.123, 7.989, 5.153], [4.265, 6.666, 10.119], [7.094, 1.832, 10.683], [9.301, 6.666, 2.561], [2.807, 7.4, 6.593], [2.33, 9.218, 0.153], [10.982, 1.804, 7.552], [2.871, 3.967, 1.789], [9.611, 2.884, 9.993], [7.04, 10.383, 6.783], [7.149, 10.722, 0.985], [10.005, 3.885, 1.132], [2.695, 1.348, 8.148], [7.446, 3.73, 1.323], [7.269, 5.31, 3.571], [8.154, 1.427, 8.264], [1.817, 6.308, 8.75], [10.384, 6.254, 10.262], [5.306, 9.471, 10.954], [1.295, 10.373, 7.922], [0.906, 4.767, 11.116], [8.345, 6.0, 0.349], [5.692, 1.787, 7.177], [8.497, 2.843, 3.761], [8.792, 9.599, 2.741], [2.882, 0.823, 3.264], [4.876, 2.661, 9.738], [4.139, 10.488, 6.965], [5.515, 7.14, 7.446], [3.992, 7.779, 1.732], [3.46, 8.684, 8.981], [3.652, 0.274, 10.088], [1.903, 2.234, 0.082], [7.93, 5.77, 6.486], [1.62, 6.694, 3.88], [1.109, 4.289, 6.371], [5.0, 10.098, 2.835], [0.37, 6.674, 5.907], [0.426, 1.915, 2.26], [6.722, 7.499, 2.127], [6.209, 0.167, 9.161], [10.229, 0.47, 4.805], [0.563, 9.351, 5.651], [4.892, 1.291, 1.216]], "Ta": [[1.874, 2.608, 6.81], [8.632, 7.266, 9.792], [6.352, 5.27, 7.678], [10.155, 1.853, 3.558], [10.295, 5.845, 1.118], [4.599, 0.791, 3.088], [6.962, 5.544, 1.729], [0.087, 10.982, 6.418], [1.13, 3.429, 1.389], [1.081, 9.029, 1.547], [8.049, 4.229, 5.004], [9.674, 6.71, 6.371], [9.484, 2.797, 8.049], [3.802, 6.83, 8.114], [0.616, 5.071, 9.232], [3.067, 10.465, 8.432], [4.974, 8.206, 3.424], [8.04, 10.557, 8.342], [8.613, 2.564, 0.447], [9.044, 10.287, 0.75], [0.732, 5.053, 4.62], [5.796, 0.24, 11.061], [1.894, 8.102, 5.038], [8.191, 8.053, 3.432], [3.122, 2.182, 9.808], [4.055, 4.606, 3.163]]}}, "run_times": ["melt and quench on the learned potential PET-MAD-S 1.6 (with VASP's single points, to correct its pressure), 6 runs (102 atoms): 8,109 to 9,781 s each on 4 vCPUs (AMD EPYC).", "r²SCAN+rVV10 relaxation in VASP, 6 runs (102 atoms): 479 to 3,087 s each on 16 vCPUs (AMD EPYC, Intel Xeon).", "r²SCAN response to a field in VASP, 4 runs (102 atoms): 2,315 to 3,016 s each on 16 vCPUs (AMD EPYC).", "r²SCAN+rVV10 force constants in VASP, 4 runs (102 atoms): 488 to 1,052 s each on 16 vCPUs (AMD EPYC, Intel Xeon).", "r²SCAN+rVV10 elastic constants in VASP, 6 runs (102 atoms): 901 to 1,525 s each on 16 vCPUs (AMD EPYC, Intel Xeon).", "HSE06 levels in VASP, 4 runs (102 atoms): 251 to 376 s each on 16 vCPUs (AMD EPYC, Intel Xeon).", "r²SCAN optical spectrum in VASP, 4 runs (102 atoms): 518 to 1,276 s each on 16 vCPUs (AMD EPYC, Intel Xeon)."]}